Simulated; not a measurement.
{"formula": "GdTc2P2", "space_group": "I4/mmm", "property": "relaxed structure and formation energy", "method": {"name": "r²SCAN", "program": "dft", "known_error": "On compounds other than oxides and halides in our tests, it missed measured formation enthalpies by 0.06 eV per atom and volumes by 1.6% on average. Its competing phases and elements may have used any of our builds. Put on one zero, their energies agreed within 0.13 meV per atom in nine of ten, but about one magnetic run in fifty ended in another state."}, "notes": ["A learned potential took the relaxation's first steps, and DFT finished it. No distortion of lower symmetry was looked for, except any that an order of spins or orbitals brings, so the crystal may be unstable against one.", "The hull is built from a list of measured and predicted phases of these elements, in the same method. Most of those were relaxed by a learned potential and then loosely by DFT, which in a few left the potential's cell as it was.", "In our tests the cohesive energies of 22 transition metals missed by 0.4 eV per atom on average, and a compound carries its elements' errors in proportion.", "The density takes Tc's mass number as 98.", "The states at the Fermi level are averaged over about 0.1 eV.", "Our list of phases has no other structure of this formula, so none was compared.", "Technetium has no stable isotope, so this crystal is radioactive.", "r²SCAN can choose the wrong magnetic order in a metal."], "caution": "Some of these results are doubtful; see the notes after them.", "structure": {"cell": {"a": 4.136, "c": 9.587}, "sites": [["Gd", "2a", 0, 0, 0], ["Tc", "4d", 0, 0.5, 0.25], ["P", "4e", 0, 0, 0.3663]], "relaxed_in": "r²SCAN", "before_relaxation": {"source": "a guess, made by putting other elements into another crystal's structure, and relaxing or resizing it with learned potentials", "space_group": "I4/mmm", "cell": {"a": 4.114, "c": 9.692}, "sites": [["Gd", "2a", 0, 0, 0], ["Tc", "4d", 0, 0.5, 0.25], ["P", "4e", 0, 0, 0.3655]]}}, "values": {"formation_energy_eV_per_atom": -0.982, "energy_above_hull_meV_per_atom": 22, "cohesive_energy_eV_per_atom": 5.64, "band_gap_eV": 0.0, "states_at_fermi_level_per_eV_per_atom": 0.55, "unenhanced_sommerfeld_coefficient_mJ_per_K2_per_mol_of_atoms": 1.31, "density_g_per_cm3": 8.41, "volume_Å3_per_atom": 16.4, "magnetic_order": "ferromagnetic", "kind_of_order_is_decided_in_this_method": false, "net_moment_μB_per_formula_unit": 7.12, "dimensions_of_bonding": 3, "is_polar": false, "nearest_neighbours_Å": {"Tc–P": 2.35, "Gd–Tc": 3.17}, "neighbours": {"Gd": "8 Tc at 3.17 Å and 8 P at 3.19 Å [2 more P at 3.51 Å]", "Tc": "4 P at 2.35 Å, 4 Tc at 2.92 Å and 4 Gd at 3.17 Å [TcP₄ tetrahedron, angles 103 to 123°]", "P": "4 Tc at 2.35 Å, 1 P at 2.56 Å and 4 Gd at 3.19 Å"}, "lowest_mixture_of_other_formulas": [{"formula": "GdP", "space_group": "Fm-3m", "share_of_atoms": 0.4, "formation_energy_eV_per_atom": -1.79, "structure_is_from": "the Materials Project"}, {"formula": "Tc3P2", "space_group": "Pnma", "share_of_atoms": 0.333, "formation_energy_eV_per_atom": -0.56, "structure_is_from": "OQMD"}, {"formula": "Tc3P", "space_group": "I-4", "share_of_atoms": 0.267, "formation_energy_eV_per_atom": -0.378, "structure_is_from": "the Materials Project"}], "energy_above_that_mixture_meV_per_atom": 22}, "notes_on_the_results": {"notes": ["Through its 8 P, Gd shares faces with 4 Gd, edges with 4 Gd and 8 Tc, and corners with 16 Tc. Through its 4 P, Tc shares edges with 4 Gd and 4 Tc, and corners with 8 Gd and 4 Tc (Tc–P–Tc 123°).", "The formation energy is relative to ferromagnetic hcp Gd, hcp Tc and black P (measured enthalpies usually start from red P or else from white P, which lies higher).", "The relaxed crystal is itself among the listed phases, one built by analogy with a form of GdRu₂P₂.", "The magnetic order is undecided, since the lowest states are too close to rank with confidence."]}, "run_times": {"relaxation_and_ground_state": ["The learned potential PET-OMat, first guess at the structure, which DFT may not use (5 atoms): 9 s on 4 vCPUs (AMD EPYC).", "r²SCAN single point, 8 runs (spin-polarised): from 4 s (5 atoms, 128 k-points) to 14 s (10 atoms, 216 k-points, light settings) on 4 vCPUs (AMD EPYC), summing to 52 s.", "r²SCAN single point, 2 runs (10 atoms, spin-polarised): 11 s (256 k-points, light settings) and 16 s (576 k-points) on 16 vCPUs.", "r²SCAN relaxation (5 atoms, 512 k-points, spin-polarised, 6 steps): 16 s on 4 vCPUs (AMD EPYC).", "r²SCAN relaxation (10 atoms, 576 k-points, spin-polarised, 4 steps): 19 s on 16 vCPUs (AMD EPYC).", "r²SCAN single point with band energies (5 atoms, 1,152 k-points, bands at 284 k-points, spin-polarised): 11 s on 16 vCPUs (AMD EPYC).", "Together these used 20 vCPU-minutes."]}}